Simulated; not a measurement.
{"material": "amorphous Hf₀.₉Zn₀.₁O₁.₆₃N₀.₁₈ on GaN", "family": "amorphous insulators on GaN and silicon carbide", "design": {"channel": "GaN", "host": "Hf", "guest": "Zn", "share": 0.1, "nitrogen": 0.1}, "what": "one cell of amorphous Hf₀.₉Zn₀.₁O₁.₆₃N₀.₁₈", "formula": "Hf33Zn4N6O61", "method": "Quenched from the melt with the learned potential PET-MAD, which also gave the vibrations, and relaxed with its cell in r²SCAN (our DFT code). The gap with vibrations is from one snapshot, so its difference from the gap at rest is noisy. A gap is at Γ. It passes over one filled level for every 20 anions, and up to as many empty ones that are spread over fewer than ten atoms. The optical permittivity is from r²SCAN in VASP.", "check_against_measurements": {"summary": "Barriers for holes were compared with 18 photoemission values from three groups, mostly of simple oxides on GaN. A change of insulator within one group's values was 0.63 eV off, against 1.03 eV for predicting no change, but among the metal oxides alone it was hardly better than predicting no change. Barriers for electrons failed the same check (1.6 eV off, no better than no change), and oxynitrides, the interface's own dipole and the other properties are unchecked.", "properties": {"barrier for holes": {"bar": "missed, with an error in a change of 0.63 eV, where 0.5 was allowed and predicting no change gives 1.03", "least_change_taken_as_resolved": "0.65 eV"}}, "failed": {"barrier for electrons": "an error in a change of 1.63 eV, against a bar of 0.50 and 1.60 for predicting no change"}}, "known_limit": "Against 12 measured cases on GaN and SiC, ten of this method's conduction edges were within about 0.8 eV, as often high as low. MgO's was about 3 eV too low, and that of an oxide of Al and Ti 1.5 eV too high. So a change in the barrier for electrons between insulators was no better than predicting none.", "caveats": ["By our own rule, a cell is partly crystallised if its cations' strongest Bragg peak is over half a perfect crystal's. Glassy ones have 0.15 to 0.4 of it, and some lie between.", "The hybrid's gaps of these glasses can miss those of real films by about 2 eV either way. Silica's is 9.9 eV against a measured 8.9 (Afanas'ev and Stesmans, 2000), and MgO's barriers on GaN are 2.3 eV for holes and 0.1 for electrons, against a measured 1.2 and 2.8 (Supardan and colleagues, 2019)."], "quench_ps": 13.8, "partly_crystallised": false, "density_g_cm3": 8.472, "optical_permittivity_zz": 4.111, "gap_ev": {"r2scan": 3.771, "hse06": 4.727, "dielectric_dependent_pbe0": 5.423, "dielectric_dependent_pbe0_with_vibrations": 5.256}, "cations": {"Hf": {"anions_around": 6.061, "median_bond_angstrom": 2.1}, "Zn": {"anions_around": 3.5, "median_bond_angstrom": 1.967}}, "largest_force_left_ev_angstrom": 0.032, "structure_from_learned_potential": {"lattice_angstrom": [[11.226, 0.0, 0.0], [0.0, 11.226, 0.0], [0.0, 0.0, 11.226]], "sites_fractional": [["O", 0.4224, 0.35, 0.5254], ["O", 0.3832, 0.9589, 0.0112], ["Hf", 0.7831, 0.0089, 0.2862], ["O", 0.1216, 0.7504, 0.457], ["Hf", 0.0555, 0.763, 0.2843], ["Zn", 0.5612, 0.205, 0.2241], ["O", 0.7428, 0.9579, 0.1077], ["O", 0.6729, 0.4013, 0.4019], ["Zn", 0.0997, 0.0755, 0.3389], ["O", 0.1556, 0.5386, 0.6156], ["O", 0.5164, 0.7589, 0.1235], ["O", 0.0796, 0.5808, 0.3014], ["Hf", 0.7845, 0.8144, 0.6867], ["O", 0.3373, 0.2629, 0.0386], ["O", 0.9067, 0.7491, 0.5666], ["Hf", 0.3393, 0.0236, 0.6256], ["Hf", 0.0902, 0.392, 0.252], ["O", 0.5057, 0.5459, 0.2373], ["Hf", 0.4021, 0.4028, 0.1349], ["O", 0.2815, 0.764, 0.9611], ["Hf", 0.9668, 0.5944, 0.6467], ["O", 0.527, 0.7922, 0.4028], ["Hf", 0.4572, 0.7162, 0.563], ["Hf", 0.7499, 0.9799, 0.9218], ["O", 0.7107, 0.1538, 0.874], ["Hf", 0.6063, 0.5766, 0.7347], ["O", 0.5946, 0.0088, 0.2836], ["O", 0.3844, 0.5631, 0.0362], ["Zn", 0.437, 0.366, 0.6985], ["O", 0.7304, 0.6681, 0.0805], ["O", 0.1399, 0.9215, 0.2634], ["Zn", 0.8948, 0.1816, 0.8626], ["O", 0.3199, 0.0786, 0.4209], ["Hf", 0.3091, 0.2569, 0.4152], ["O", 0.534, 0.1231, 0.0701], ["O", 0.9049, 0.8509, 0.2537], ["Hf", 0.0021, 0.4182, 0.9297], ["Hf", 0.5449, 0.9435, 0.1166], ["O", 0.0371, 0.0149, 0.4876], ["O", 0.6953, 0.4049, 0.725], ["O", 0.2599, 0.7168, 0.2074], ["Hf", 0.0643, 0.8598, 0.6001], ["Hf", 0.85, 0.3413, 0.6399], ["O", 0.1709, 0.2203, 0.2689], ["Hf", 0.1339, 0.1571, 0.7374], ["O", 0.2569, 0.1956, 0.6177], ["N", 0.5106, 0.2516, 0.8051], ["Hf", 0.6625, 0.337, 0.8968], ["O", 0.2299, 0.4667, 0.1586], ["O", 0.9436, 0.0795, 0.2317], ["N", 0.9581, 0.1973, 0.7023], ["N", 0.4374, 0.3083, 0.2911], ["Hf", 0.1727, 0.2017, 0.0319], ["Hf", 0.1949, 0.5747, 0.4461], ["O", 0.9175, 0.4059, 0.2516], ["O", 0.9719, 0.5794, 0.9995], ["N", 0.4432, 0.0072, 0.7743], ["O", 0.9058, 0.2425, 0.4735], ["O", 0.512, 0.0686, 0.5481], ["Hf", 0.5123, 0.4622, 0.4164], ["O", 0.5396, 0.6891, 0.8814], ["O", 0.1759, 0.5275, 0.8947], ["O", 0.8993, 0.4762, 0.5346], ["Hf", 0.4322, 0.8383, 0.8675], ["Hf", 0.2136, 0.6168, 0.048], ["N", 0.42, 0.5356, 0.7257], ["O", 0.5888, 0.9088, 0.9435], ["O", 0.843, 0.3335, 0.9391], ["O", 0.9529, 0.4514, 0.759], ["O", 0.9216, 0.0398, 0.9623], ["Hf", 0.8099, 0.3166, 0.347], ["O", 0.9238, 0.9412, 0.6788], ["Hf", 0.5703, 0.6004, 0.0386], ["Hf", 0.8236, 0.6515, 0.9399], ["O", 0.1731, 0.9812, 0.6908], ["Hf", 0.6011, 0.1142, 0.6996], ["N", 0.3688, 0.611, 0.4319], ["Hf", 0.8846, 0.0805, 0.5654], ["O", 0.7048, 0.9727, 0.7358], ["O", 0.25, 0.1237, 0.8791], ["O", 0.7332, 0.1946, 0.6125], ["Hf", 0.2524, 0.6094, 0.7533], ["O", 0.6092, 0.7553, 0.6644], ["O", 0.8246, 0.8207, 0.8733], ["Hf", 0.4291, 0.7079, 0.2755], ["O", 0.3908, 0.9093, 0.2384], ["O", 0.0998, 0.2718, 0.878], ["O", 0.3628, 0.8759, 0.5269], ["O", 0.0793, 0.7882, 0.0936], ["O", 0.5615, 0.3993, 0.0418], ["O", 0.7301, 0.1871, 0.2584], ["O", 0.578, 0.5681, 0.5484], ["Hf", 0.4243, 0.1312, 0.9194], ["O", 0.8073, 0.6393, 0.7438], ["O", 0.0917, 0.7235, 0.7187], ["Hf", 0.981, 0.9568, 0.1103], ["O", 0.1897, 0.3977, 0.4101], ["O", 0.3519, 0.7601, 0.7205], ["O", 0.6866, 0.527, 0.9068], ["Hf", 0.4637, 0.9682, 0.4006], ["O", 0.7771, 0.9862, 0.4588], ["O", 0.1431, 0.0282, 0.0674], ["Hf", 0.2505, 0.8842, 0.1154], ["O", 0.0586, 0.3293, 0.0827]]}, "structure_after_r2scan": {"lattice_angstrom": [[11.158, 0.106, -0.151], [0.106, 11.272, 0.098], [-0.151, 0.098, 11.242]], "sites_fractional": [["O", 0.4247, 0.3496, 0.5265], ["O", 0.3824, 0.9569, 0.0088], ["Hf", 0.7846, 0.0038, 0.2879], ["O", 0.1188, 0.747, 0.4601], ["Hf", 0.0591, 0.7622, 0.2853], ["Zn", 0.5567, 0.1995, 0.2239], ["O", 0.7436, 0.9565, 0.1084], ["O", 0.6809, 0.3934, 0.4166], ["Zn", 0.1066, 0.073, 0.3411], ["O", 0.1561, 0.5405, 0.6211], ["O", 0.5179, 0.756, 0.1257], ["O", 0.0832, 0.5804, 0.2991], ["Hf", 0.7824, 0.8178, 0.6874], ["O", 0.3391, 0.2634, 0.0391], ["O", 0.9045, 0.7517, 0.5709], ["Hf", 0.3373, 0.02, 0.6216], ["Hf", 0.0908, 0.393, 0.2495], ["O", 0.5085, 0.5416, 0.2425], ["Hf", 0.4025, 0.4041, 0.1335], ["O", 0.2771, 0.7638, 0.9572], ["Hf", 0.9669, 0.5947, 0.6476], ["O", 0.5239, 0.7874, 0.4047], ["Hf", 0.4531, 0.7121, 0.5645], ["Hf", 0.7479, 0.9799, 0.9225], ["O", 0.7084, 0.1539, 0.873], ["Hf", 0.6126, 0.5791, 0.7341], ["O", 0.5957, 0.0003, 0.285], ["O", 0.3837, 0.5677, 0.041], ["Zn", 0.4365, 0.3765, 0.6991], ["O", 0.7334, 0.6647, 0.083], ["O", 0.1396, 0.9202, 0.2611], ["Zn", 0.8933, 0.1795, 0.8592], ["O", 0.3149, 0.076, 0.4175], ["Hf", 0.3107, 0.2556, 0.4157], ["O", 0.5331, 0.1187, 0.0707], ["O", 0.9062, 0.8519, 0.2571], ["Hf", 0.0028, 0.4165, 0.9267], ["Hf", 0.5466, 0.9387, 0.1168], ["O", 0.0351, 0.0145, 0.4875], ["O", 0.6951, 0.4056, 0.7262], ["O", 0.2595, 0.7174, 0.2054], ["Hf", 0.0624, 0.8614, 0.6009], ["Hf", 0.8465, 0.3439, 0.6332], ["O", 0.1718, 0.2221, 0.2722], ["Hf", 0.1375, 0.1613, 0.7346], ["O", 0.2564, 0.1945, 0.6117], ["N", 0.5088, 0.2539, 0.805], ["Hf", 0.6629, 0.3373, 0.8978], ["O", 0.2279, 0.4665, 0.1541], ["O", 0.9422, 0.0802, 0.2347], ["N", 0.9587, 0.1996, 0.7019], ["N", 0.4388, 0.3081, 0.2927], ["Hf", 0.1753, 0.2032, 0.029], ["Hf", 0.1943, 0.5696, 0.4503], ["O", 0.9169, 0.4051, 0.2491], ["O", 0.9777, 0.5782, 0.9989], ["N", 0.4437, 0.0107, 0.7728], ["O", 0.9052, 0.2437, 0.472], ["O", 0.5089, 0.0679, 0.5454], ["Hf", 0.5174, 0.4581, 0.4196], ["O", 0.5403, 0.6908, 0.8827], ["O", 0.1777, 0.5284, 0.8944], ["O", 0.9038, 0.4812, 0.5338], ["Hf", 0.4301, 0.8401, 0.8671], ["Hf", 0.206, 0.62, 0.0468], ["N", 0.4228, 0.5474, 0.7207], ["O", 0.5879, 0.9077, 0.9443], ["O", 0.8452, 0.3299, 0.9381], ["O", 0.9478, 0.4505, 0.7572], ["O", 0.9198, 0.0393, 0.9626], ["Hf", 0.8095, 0.3124, 0.3401], ["O", 0.9232, 0.9421, 0.6796], ["Hf", 0.5713, 0.6, 0.0388], ["Hf", 0.8244, 0.6524, 0.9429], ["O", 0.1729, 0.9841, 0.6904], ["Hf", 0.5975, 0.1183, 0.6966], ["N", 0.3674, 0.6075, 0.4314], ["Hf", 0.8826, 0.0825, 0.5656], ["O", 0.7023, 0.9749, 0.736], ["O", 0.2489, 0.1215, 0.8804], ["O", 0.7322, 0.1947, 0.6114], ["Hf", 0.2521, 0.6165, 0.7585], ["O", 0.6081, 0.7568, 0.6628], ["O", 0.8233, 0.821, 0.8753], ["Hf", 0.4298, 0.7034, 0.276], ["O", 0.3898, 0.9082, 0.2361], ["O", 0.1089, 0.281, 0.8724], ["O", 0.3616, 0.8744, 0.5237], ["O", 0.0762, 0.7912, 0.0912], ["O", 0.5616, 0.4002, 0.0408], ["O", 0.7273, 0.1824, 0.2589], ["O", 0.5815, 0.5667, 0.5493], ["Hf", 0.4253, 0.1323, 0.9176], ["O", 0.8073, 0.642, 0.7467], ["O", 0.0938, 0.7254, 0.7207], ["Hf", 0.9817, 0.9604, 0.1141], ["O", 0.1886, 0.3956, 0.4126], ["O", 0.3491, 0.7672, 0.7196], ["O", 0.6892, 0.5264, 0.909], ["Hf", 0.4618, 0.9641, 0.3986], ["O", 0.7769, 0.9846, 0.4613], ["O", 0.1431, 0.0318, 0.0691], ["Hf", 0.2503, 0.8844, 0.111], ["O", 0.0589, 0.3273, 0.0805]]}, "run_times": ["r²SCAN and HSE06 on the channel's crystal in our DFT code (4 atoms): 11 s on 16 vCPUs (Intel Xeon).", "melt, quench and vibrations of the glass with PET-MAD, 6 runs (104 atoms): 1,838 to 2,711 s each on 4 vCPUs (AMD EPYC).", "r²SCAN relaxation of the glass in our DFT code, 6 runs (104 atoms): 226 to 675 s each on 16 vCPUs (AMD EPYC, Intel Xeon).", "levels of the glass in our DFT code, once with HSE06 and twice with dielectric-dependent PBE0, 6 runs (104 atoms): 447 to 1,180 s each on 16 vCPUs (AMD EPYC, Intel Xeon).", "melt and quench of the insulator on the channel with PET-MAD, 10 runs (286 atoms): 739 to 1,872 s each on 16 vCPUs (AMD EPYC, Intel Xeon).", "r²SCAN relaxation of the stack in our DFT code, 10 runs (376 atoms): 419 to 1,129 s each on 16 vCPUs (AMD EPYC, Intel Xeon)."]}